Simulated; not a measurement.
{"formula": "Pd2CuAl3", "space_group": "P4/mmm", "property": "relaxed structure and formation energy", "method": {"name": "r²SCAN", "program": "dft", "known_error": "On alloys and other crystals with few anions or none in our tests, it missed measured formation enthalpies by 0.05 eV per atom and volumes by 1.5% on average. Its competing phases and elements may have used any of our builds. Put on one zero, their energies agreed within 0.13 meV per atom in nine of ten, but about one magnetic run in fifty ended in another state."}, "notes": ["A learned potential took the relaxation's first steps, and DFT finished it. No distortion of lower symmetry was looked for, except any that an order of spins or orbitals brings, so the crystal may be unstable against one.", "The hull is built from a list of measured and predicted phases of these elements, in the same method. Most of those were relaxed by a learned potential and then loosely by DFT, which in a few left the potential's cell as it was.", "In our tests the cohesive energies of 22 transition metals missed by 0.4 eV per atom on average, and a compound carries its elements' errors in proportion.", "The states at the Fermi level are averaged over about 0.1 eV.", "A label such as Al1 counts that element's sites, in the structure's order.", "The formation energy is relative to fcc Pd (ferromagnetic in r²SCAN, unlike the real metal; the moments lower that metal by about 10 meV per Pd atom), fcc Cu and fcc Al."], "caution": "Some of these results are doubtful; see the notes after them.", "structure": {"cell": {"a": 3.036, "c": 8.972}, "sites": [["Pd", "2g", 0, 0, 0.3279], ["Cu", "1a", 0, 0, 0], ["Al", "1d", 0.5, 0.5, 0.5], ["Al", "2h", 0.5, 0.5, 0.1612]], "relaxed_in": "r²SCAN", "before_relaxation": {"source": "a calculated one from the Alexandria database", "space_group": "P4/mmm", "cell": {"a": 3.063, "c": 9.092}, "sites": [["Pd", "2g", 0, 0, 0.3272], ["Cu", "1a", 0, 0, 0], ["Al", "1d", 0.5, 0.5, 0.5], ["Al", "2h", 0.5, 0.5, 0.1638]]}}, "values": {"formation_energy_eV_per_atom": -0.677, "energy_above_hull_meV_per_atom": 25, "cohesive_energy_eV_per_atom": 4.49, "band_gap_eV": 0.0, "states_at_fermi_level_per_eV_per_atom": 0.26, "unenhanced_sommerfeld_coefficient_mJ_per_K2_per_mol_of_atoms": 0.62, "density_g_per_cm3": 7.17, "volume_Å3_per_atom": 13.79, "magnetic_order": "none", "dimensions_of_bonding": 3, "is_polar": false, "nearest_neighbours_Å": {"Cu–Al": 2.59, "Pd–Al": 2.62}, "neighbours": {"Pd": "8 Al (4 at 2.62 and 4 at 2.64 Å), 1 Cu at 2.94 Å and 5 Pd (4 at 3.04 and 1 at 3.09 Å)", "Cu": "8 Al at 2.59 Å, 2 Pd at 2.94 Å and 4 Cu at 3.04 Å", "Al1": "8 Pd at 2.64 Å and 6 Al at 3.04 Å", "Al2": "4 Cu at 2.59 Å, 4 Pd at 2.62 Å and 6 Al (1 at 2.89 and 5 at 3.04 Å)"}, "lowest_mixture_of_other_formulas": [{"formula": "Pd3CuAl4", "space_group": "R3", "share_of_atoms": 0.627, "formation_energy_eV_per_atom": -0.758, "structure_is_by_analogy": true}, {"formula": "Pd2Al3", "space_group": "P-3m1", "share_of_atoms": 0.245, "formation_energy_eV_per_atom": -0.804, "structure_is_from": "the Materials Project"}, {"formula": "Cu9Al4", "space_group": "P-43m", "share_of_atoms": 0.128, "formation_energy_eV_per_atom": -0.23, "structure_is_from": "the Materials Project"}], "energy_above_that_mixture_meV_per_atom": 25}, "notes_on_the_results": {"notes": ["Another structure of this formula, one from Alexandria in space group P-3m1, lies 9 meV per atom below the crystal. That structure has a formation energy of −0.686 eV per atom and 13.8 Å³ per atom, and is listed with 6 atoms in its primitive cell. On its own mesh of k-points, that structure's gap is zero in r²SCAN.", "No lower state came from starting with parallel spins."]}, "run_times": {"relaxation_and_ground_state": ["The learned potential PET-MAD, first guess at the structure, which DFT may not use (6 atoms): 10 s on 4 vCPUs (AMD EPYC).", "r²SCAN single point, 5 runs (6 atoms): from 4 s (384 k-points, light settings) to 8 s (384 k-points, spin-polarised, light settings) on 4 vCPUs (AMD EPYC), summing to 34 s.", "r²SCAN relaxation (6 atoms, 432 k-points, 6 steps): 9 s on 4 vCPUs (AMD EPYC).", "r²SCAN relaxation (6 atoms, 1,024 k-points, 6 steps): 9 s on 16 vCPUs (AMD EPYC).", "r²SCAN single point with band energies (6 atoms, 486 k-points, bands at 247 k-points): 13 s on 4 vCPUs (AMD EPYC).", "Together these used 6.8 vCPU-minutes."]}}